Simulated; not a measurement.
{"formula": "NaTiVTe4", "space_group": "P1", "property": "band gap", "method": {"name": "HSE06, without phonons or spin–orbit coupling", "program": "dft", "known_error": "In our tests HSE06 left no gap in two magnets that are measured to have one of about 1 eV or more."}, "notes": ["The calculation keeps the crystal's symmetry, so it could miss a gap that needs orbitals or charges to order, or atoms to pair.", "The remaining notes are on the crystal's structure and ground state.", "r²SCAN+rVV10 can give a metal moments that are too large, or that the real one lacks, and can choose the wrong order."], "caution": "The crystal's structure or ground state is in some doubt; see the notes after the results.", "values": {"band_gap_eV": 0.0}, "structure": {"cell": {"a": 6.612, "b": 7.681, "c": 8.169, "alpha": 76.36, "beta": 82.4, "gamma": 90}, "sites": [["Na", "1a", 0, 0, 0], ["Na", "1a", 0.0119, 0.4859, 0.0017], ["Ti", "1a", 0.4058, 0.6193, 0.4983], ["Ti", "1a", 0.4152, 0.1185, 0.4971], ["V", "1a", 0.8671, 0.391, 0.4966], ["V", "1a", 0.8671, 0.8476, 0.4969], ["Te", "1a", 0.0769, 0.1657, 0.3105], ["Te", "1a", 0.0929, 0.6722, 0.2871], ["Te", "1a", 0.1843, 0.8185, 0.6975], ["Te", "1a", 0.185, 0.3193, 0.696], ["Te", "1a", 0.584, 0.4255, 0.2749], ["Te", "1a", 0.5837, 0.9242, 0.2745], ["Te", "1a", 0.678, 0.5613, 0.7274], ["Te", "1a", 0.6943, 0.0657, 0.7101]], "relaxed_in": "r²SCAN+rVV10", "starting_structure": "a calculated one, made by putting other elements into a structure from the Materials Project or the Crystallography Open Database and relaxing it with the learned potential PET-OMat"}, "ground_state": {"method": "r²SCAN+rVV10", "program": "dft", "energy_above_hull_meV_per_atom": 25, "band_gap_eV": 0.0, "band_gap_with_spin_orbit_eV": 0.0, "magnetic_order": "ferromagnetic", "kind_of_order_is_decided_in_this_method": false}, "notes_on_the_results": {"notes": ["Neither spin has a gap at the Fermi level in HSE06.", "The remaining notes are on the crystal's structure and ground state.", "The crystal's relaxation began in space group Cm with 7 atoms in the primitive cell, and didn't keep that symmetry.", "Started from a learned potential's guess instead, DFT relaxes the crystal into another form, with space group Cm and 27.87 Å³ per atom, which is 13 meV per atom lower, and which the energy above the hull doesn't count.", "The magnetic order is undecided, since an order that lay near or below parallel spins in rougher runs has no final run on this structure."]}, "run_times": {"this_property": ["HSE06 single point with band energies, 2 runs (14 atoms, 36 k-points, bands at 12 k-points, spin-polarised): 4.6 to 5.5 min each on 32 vCPUs (Intel Xeon).", "PBEsol+U single point, 6 runs (14 atoms, 8 k-points, spin-polarised): 14 to 30 s each on 4 vCPUs (Intel Xeon), summing to 2.3 min.", "PBEsol+U search for the lowest filling of the orbitals (14 atoms, 8 k-points, spin-polarised, light settings): 92 s on 4 vCPUs (Intel Xeon).", "Together these used 5.6 vCPU-hours."]}}